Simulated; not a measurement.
{"formula": "CaHfSi2O7", "space_group": "C2", "property": "surface energy and band edges", "of": {"face": "(0 0 1)", "termination": "half a plane of O, with Si at 0.37 Å beneath it as cut"}, "method": {"name": "r²SCAN on a slab, with HSE06 for the band edges that are marked so", "program": "dft", "known_error": "In our tests on ten faces, ionisation energies were on average 0.4 eV off in HSE06 and 0.8 in r²SCAN, and up to 1.1 and 1.7 too low (MgO), and seven faces' affinities 0.3 and 0.4 eV off on average, and up to 0.9 and 1.2; the surface energy is untested."}, "notes": ["The cut parts groups that share a corner in the crystal, and leaves the bridging O on only one of them. Such a face may bond again in a way that wasn't found, and lie much lower.", "The band edges are the crystal's own, and leave out the face's states in the gap.", "The cut leaves half of one plane on each side, and a face that ends in a whole plane can have very different values.", "The slab is bare and stoichiometric. A learned potential (PET-OMat) chose its cut and starting positions, from which r²SCAN relaxed it, with its middle held. A reconstruction may have been missed.", "The values leave out spin–orbit coupling.", "The remaining notes are on the crystal's structure and ground state.", "The gap in r²SCAN is typically 20 to 30% too narrow, by our tests."], "caution": "Some of these results are doubtful; see the notes after them.", "structure": {"cell": {"a": 6.847, "b": 8.626, "c": 4.679, "beta": 101.55}, "sites": [["Ca", "2a", 0, 0, 0], ["Hf", "2a", 0, 0.6081, 0], ["Si", "4c", 0.2127, 0.2841, 0.4188], ["O", "2b", 0, 0.2288, 0.5], ["O", "4c", 0.1249, 0.7915, 0.2793], ["O", "4c", 0.1874, 0.4464, 0.2377], ["O", "4c", 0.2336, 0.6452, 0.7883]], "relaxed_in": "r²SCAN", "starting_structure": "a calculated one from the Open Quantum Materials Database", "slab": {"atoms": 110, "thickness_A": 22.9, "surface_cell": {"a": 6.85, "b": 8.63, "gamma": 90.0}}}, "values": {"surface_energy_J_per_m2": 1.9, "ionisation_energy_eV": 10.55, "electron_affinity_eV": 4.75, "ionisation_energy_hse06_eV": 11.45, "electron_affinity_hse06_eV": 4.5, "gap_at_face_eV": 2.12, "filled_surface_states_above_valence_top_eV": 3.38, "empty_surface_states_below_conduction_bottom_eV": 0.3, "tensile_surface_stress_averaged_over_directions_N_per_m": -1.0, "outer_atoms_move_out_from_slab_middle_A": {"O": 1.07}}, "ground_state": {"method": "r²SCAN", "program": "dft", "energy_above_hull_meV_per_atom": 1, "magnetic_order": "none"}, "notes_on_the_results": {"notes": ["Relaxing forms new Si–O bonds of 1.58 Å in place of severed ones.", "It moves O atoms by up to 2.3 Å, so the values are of a face that has rearranged, and may no longer end as it was cut.", "The face's states suggest that broken Si–O bonds are left dangling, and a face that rebonds can have a far lower energy and other band edges.", "The cut breaks 10.2 Si–O (1.61 to 1.65 Å) bonds per nm², besides 3.4 Ca–O (3.06 Å) contacts, for the two new faces together."]}, "run_times": {"this_property": ["The learned potential PET-OMat, first guess at the structure, which DFT may not use (11 atoms): 12 s on 4 vCPUs (AMD EPYC).", "The learned potential PET-OMat, screening and relaxations of candidate slabs, 6 runs (at most 128 atoms): from 1.7 min (1 face) to 13 min (13 faces) on 16 vCPUs (AMD EPYC), summing to 26 min.", "r²SCAN single point, 20 runs: from 18 s (66 atoms, 4 k-points, cell with vacuum) to 5.7 min (110 atoms, 40 k-points, cell with vacuum) on 16 vCPUs (AMD EPYC), summing to 27 min.", "r²SCAN single point, 6 runs: from 10 s (11 atoms, 90 k-points) to 28 s (22 atoms, 60 k-points) on 4 vCPUs (AMD EPYC), summing to 99 s.", "r²SCAN relaxation in a fixed cell, 4 runs (6 k-points, cell with vacuum): from 40 s (66 atoms, 7 steps) to 1.8 min (110 atoms, 9 steps) on 16 vCPUs (AMD EPYC), summing to 5.2 min.", "r²SCAN single point with band energies, 2 runs (110 atoms, cell with vacuum): 1.9 min (9 k-points, bands at 16 k-points) and 2.5 min (6 k-points, bands at 17 k-points) on 16 vCPUs (AMD EPYC).", "r²SCAN single point with band energies, 2 runs (11 atoms, bands at 1 k-point): 8 s (48 k-points) and 8 s (54 k-points) on 4 vCPUs (AMD EPYC).", "HSE06 single point with band energies (11 atoms, 48 k-points, bands at 2 k-points): 14 s on 16 vCPUs (AMD EPYC).", "HSE06 single point (66 atoms, 4 k-points, cell with vacuum): 68 s on 16 vCPUs (AMD EPYC).", "Together these used 17 vCPU-hours.", "These runs were for 6 cuts of its faces together."]}}